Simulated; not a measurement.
{"formula": "C10H10BCl3CuF4N2S2", "space_group": "P-1", "property": "orbital make-up of the electronic states", "method": {"name": "r²SCAN+rVV10, with Löwdin's projections of the states", "program": "our DFT code", "known_error": "In our tests on 61 crystals, our DFT code and VASP agreed within 0.05 eV on a centre and 1 point on a share nine times in ten, but another choice of orbitals often changes a share by 10 to 60% of itself, and typically moves a centre by 0.1 eV, or by 0.3 for an early metal's d and 0.7 for a metal's p."}, "notes": ["Our DFT code projects the states on free atoms' orbitals, made orthogonal by Löwdin's method, and our own script averages over energy, so counts and shares are approximate.", "A shell's centre is the mean energy of the middle 80% of its filled states, over all its element's atoms, and its marks are the means around their 10% and 90% points. Its count includes its share of the bonds, so a formally empty shell has one too.", "Energies are from the valence-band top, and states are counted down to −12 eV. A shell may have gaps between its marks, so its centre is a mean and needn't be a level. Weight in a distant band can pull a mark far out, and the centre too.", "The shares of the highest filled and the lowest empty state are means over any states that are degenerate with them. Those within 0.3 eV can differ, since a flatter band nearby can outweigh that state.", "The rest of the states lies in shells that aren't named, such as most elements' outer s, or in no orbital, as between the atoms. Most metals' empty p shells aren't projected on, so their neighbours' counts and shares take in part of that weight.", "The remaining notes are on the crystal's structure and ground state.", "r²SCAN binds monovalent Cu in halides too weakly against divalent Cu and the metal, by 0.3 to 0.5 eV for each Cu atom in our tests against measurement. So it makes the real CuCl, CuBr and CuI unstable, and halides with less Cu too stable.", "Without a U, the gap in r²SCAN+rVV10 of a compound with moments on an open d shell can be several times too narrow.", "r²SCAN+rVV10 can choose the wrong magnetic order, or give one to a crystal that really has none."], "caution": "Some of these results are doubtful; see the notes after them.", "values": {"filled_shells": {"N 2p": {"electrons_per_atom": 3.3, "centre_eV": -6.99, "lower_mark_eV": -10.9, "upper_mark_eV": -3.0}, "H 1s": {"electrons_per_atom": 0.6, "centre_eV": -6.82, "lower_mark_eV": -10.4, "upper_mark_eV": -4.3}, "Cu 3d": {"electrons_per_atom": 9.4, "centre_eV": -1.96, "lower_mark_eV": -3.8, "upper_mark_eV": -0.4}, "B 2p": {"electrons_per_atom": 0.8, "centre_eV": -6.95, "lower_mark_eV": -7.3, "upper_mark_eV": -5.9}, "C 2p": {"electrons_per_atom": 2.7, "centre_eV": -5.56, "lower_mark_eV": -9.8, "upper_mark_eV": -1.9}, "S 3p": {"electrons_per_atom": 3.8, "centre_eV": -3.41, "lower_mark_eV": -7.4, "upper_mark_eV": -0.9}, "Cl 3p": {"electrons_per_atom": 5.6, "centre_eV": -2.01, "lower_mark_eV": -4.1, "upper_mark_eV": -0.4}, "F 2p": {"electrons_per_atom": 5.6, "centre_eV": -4.73, "lower_mark_eV": -7.6, "upper_mark_eV": -3.1}}, "shares_within_0.3_eV_of_the_valence_band_top_percent": {"Cl 3p": 58, "Cu 3d": 38, "C 2p": 1, "the rest": 2}, "shares_within_0.3_eV_of_the_conduction_band_bottom_percent": {"Cu 3d": 51, "Cl 3p": 45, "the rest": 3}, "shares_of_the_highest_filled_state_percent": {"Cl 3p": 72, "Cu 3d": 25, "C 2p": 1, "the rest": 2}, "shares_of_the_lowest_empty_state_percent": {"Cu 3d": 52, "Cl 3p": 44, "the rest": 3}}, "structure": {"cell": {"a": 5.889, "b": 9.765, "c": 14.108, "alpha": 94.8, "beta": 94.57, "gamma": 99.43}, "sites": [["N", "2i", 0.128, 0.1839, 0.1154], ["N", "2i", 0.1977, 0.6633, 0.4328], ["H", "2i", 0.0161, 0.0546, 0.6205], ["H", "2i", 0.0293, 0.3697, 0.1606], ["H", "2i", 0.0643, 0.4544, 0.3944], ["H", "2i", 0.0816, 0.1399, 0.8424], ["H", "2i", 0.2237, -0.0048, 0.0732], ["H", "2i", 0.2841, 0.4923, 0.6997], ["H", "2i", 0.2593, 0.2359, 0.0814], ["H", "2i", 0.2917, 0.7496, 0.7518], ["H", "2i", 0.3173, 0.8735, 0.4698], ["H", "2i", 0.3405, 0.6392, 0.4702], ["Cu", "2i", 0.2754, 0.5848, 0.988], ["B", "2i", 0.2897, 0.2379, 0.4088], ["C", "2i", 0.0053, 0.1641, 0.6204], ["C", "2i", 0.0081, 0.7423, 0.8374], ["C", "2i", 0.0358, 0.56, 0.3876], ["C", "2i", 0.0635, 0.0275, 0.839], ["C", "2i", 0.1041, 0.045, 0.113], ["C", "2i", 0.154, 0.409, 0.6635], ["C", "2i", 0.176, 0.2686, 0.6687], ["C", "2i", 0.1801, 0.8088, 0.7891], ["C", "2i", 0.1799, 0.7984, 0.4303], ["C", "2i", 0.2062, 0.9536, 0.7884], ["S", "2i", 0.4148, 0.2385, 0.7414], ["S", "2i", 0.4145, 0.0299, 0.7171], ["Cl", "2i", 0.0204, 0.383, 0.9216], ["Cl", "2i", 0.4514, 0.8081, 0.0205], ["Cl", "2i", 0.4825, 0.4618, 0.1222], ["F", "2i", 0.0507, 0.2344, 0.4007], ["F", "2i", 0.3432, 0.1265, 0.4575], ["F", "2i", 0.3724, 0.2343, 0.3192], ["F", "2i", 0.3968, 0.3654, 0.4629]], "relaxed_in": "r²SCAN+rVV10", "starting_structure": "a measured one from the Crystallography Open Database"}, "ground_state": {"method": "r²SCAN+rVV10", "program": "our DFT code", "energy_above_hull_meV_per_atom": 172, "magnetic_order": "antiferromagnetic"}, "notes_on_the_results": {"notes": ["What a shell has below the lowest energy that is counted, as in the 2s bands of N, O and F, is left out, so its count can be short. That limit may run through a band here, so the marks and centres of N 2p and H 1s may depend on it."]}, "run_times": {"this_property": ["Our DFT code, r²SCAN+rVV10 single point with density of states (66 atoms, 45 k-points, 240-point k-mesh for the density of states, spin-polarised): 17 min on 16 vCPUs (AMD EPYC)."]}}